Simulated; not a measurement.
{"formula": "Ca3Zr2SnN6", "space_group": "C2/m", "property": "infrared spectrum", "method": {"name": "r²SCAN, from the harmonic vibrations at Γ and the Born charges", "program": "dft", "known_error": "In our tests of r²SCAN on 200 measured infrared and Raman lines of 41 crystals, half of the frequencies were within 1.6% and nine in ten within 7%, soft ones worst, but no intensity was compared with a measurement."}, "notes": ["By symmetry, the optical modes are 7Ag + 8Bg, seen in Raman spectra alone; and 7Au + 11Bu, seen in infrared spectra alone.", "Only a few kinds of bond are examined in naming a mode's motion, so it may also stretch others.", "The lines are at their harmonic, transverse frequencies. Stability away from Γ wasn't calculated. Intensities are areas, averaged over directions and for a mole of the formula as it's written. A relative one has the largest as 100, and is null where symmetry forbids the line. Brackets give the direction of the field that is absorbed. Only the main shares of the kinetic energy are given.", "The values leave out spin–orbit coupling.", "The remaining notes are on the crystal's structure and ground state.", "The gap in r²SCAN is typically 20 to 30% too narrow, by our tests."], "caution": "Some of these results are doubtful; see the notes after them.", "structure": {"cell": {"a": 5.729, "b": 9.921, "c": 5.914, "beta": 108.83}, "sites": [["Ca", "2a", 0, 0, 0], ["Ca", "4g", 0, 0.3338, 0], ["Zr", "4h", 0, 0.1669, 0.5], ["Sn", "2d", 0, 0.5, 0.5], ["N", "4i", 0.235, 0, 0.7184], ["N", "8j", 0.2413, 0.3311, 0.7174]], "relaxed_in": "r²SCAN", "starting_structure": "a calculated one from the Alexandria database"}, "values": {"infrared_active_lines": 18, "strongest_line_cm-1": 271, "its_intensity_km_per_mol": 6551, "total_intensity_km_per_mol": 21866, "highest_polar_longitudinal_frequency_cm-1": 616, "lines": [{"frequency_cm-1": 123, "symmetry": "Bu (⊥ b)", "relative_intensity": 2, "raman_active": false, "kinetic_energy": "Sn 62%, Zr 30%"}, {"frequency_cm-1": 139, "symmetry": "Bg", "relative_intensity": null, "raman_active": true, "kinetic_energy": "Zr 92%"}, {"frequency_cm-1": 140, "symmetry": "Bu (⊥ b)", "relative_intensity": 17, "raman_active": false, "kinetic_energy": "Ca 48%, Zr 28%"}, {"frequency_cm-1": 141, "symmetry": "Au (∥ b)", "relative_intensity": 18, "raman_active": false, "kinetic_energy": "Ca 50%, Zr 26%"}, {"frequency_cm-1": 181, "symmetry": "Bu (⊥ b)", "relative_intensity": 1, "raman_active": false, "kinetic_energy": "Sn 55%, Zr 25%, Ca 20%"}, {"frequency_cm-1": 191, "symmetry": "Au (∥ b)", "relative_intensity": 4, "raman_active": false, "kinetic_energy": "Sn 58%, Zr 34%"}, {"frequency_cm-1": 200, "symmetry": "Bg", "relative_intensity": null, "raman_active": true, "kinetic_energy": "Zr 54%, Ca 43%"}, {"frequency_cm-1": 221, "symmetry": "Ag", "relative_intensity": null, "raman_active": true, "kinetic_energy": "Zr 78%, Ca 19%"}, {"frequency_cm-1": 240, "symmetry": "Bu (⊥ b)", "relative_intensity": 10, "raman_active": false, "kinetic_energy": "Ca 81%"}, {"frequency_cm-1": 248, "symmetry": "Bg", "relative_intensity": null, "raman_active": true, "kinetic_energy": "Ca 71%, Zr 26%"}, {"frequency_cm-1": 271, "symmetry": "Au (∥ b)", "relative_intensity": 100, "raman_active": false, "kinetic_energy": "N 70%, Ca 26%"}, {"frequency_cm-1": 271, "symmetry": "Bu (⊥ b)", "relative_intensity": 89, "raman_active": false, "kinetic_energy": "N 63%, Ca 31%"}, {"frequency_cm-1": 278, "symmetry": "Bu (⊥ b)", "relative_intensity": 17, "raman_active": false, "kinetic_energy": "Ca 84%"}, {"frequency_cm-1": 283, "symmetry": "Au (∥ b)", "relative_intensity": 2, "raman_active": false, "kinetic_energy": "Ca 94%"}, {"frequency_cm-1": 287, "symmetry": "Ag", "relative_intensity": null, "raman_active": true, "kinetic_energy": "Ca 81%, Zr 17%"}, {"frequency_cm-1": 294, "symmetry": "Bg", "relative_intensity": null, "raman_active": true, "kinetic_energy": "Ca 78%, Zr 16%"}, {"frequency_cm-1": 298, "symmetry": "Bu (⊥ b)", "relative_intensity": 49, "raman_active": false, "kinetic_energy": "Ca 58%, N 37%"}, {"frequency_cm-1": 360, "symmetry": "Bg", "relative_intensity": null, "raman_active": true, "kinetic_energy": "N 90%", "motion": "stretches Sn–N"}, {"frequency_cm-1": 373, "symmetry": "Ag", "relative_intensity": null, "raman_active": true, "kinetic_energy": "N 95%", "motion": "stretches Sn–N"}, {"frequency_cm-1": 396, "symmetry": "Bu (⊥ b)", "relative_intensity": 17, "raman_active": false, "kinetic_energy": "N 43%, Zr 29%, Ca 21%"}, {"frequency_cm-1": 409, "symmetry": "Bg", "relative_intensity": null, "raman_active": true, "kinetic_energy": "N 98%", "motion": "stretches Zr–N"}, {"frequency_cm-1": 414, "symmetry": "Bu (⊥ b)", "relative_intensity": 1, "raman_active": false, "kinetic_energy": "N 98%", "motion": "stretches Zr–N"}, {"frequency_cm-1": 426, "symmetry": "Au (∥ b)", "relative_intensity": 0, "raman_active": false, "kinetic_energy": "N 99%", "motion": "stretches Zr–N"}, {"frequency_cm-1": 434, "symmetry": "Bu (⊥ b)", "relative_intensity": 4, "raman_active": false, "kinetic_energy": "N 95%", "motion": "stretches Zr–N"}, {"frequency_cm-1": 437, "symmetry": "Bg", "relative_intensity": null, "raman_active": true, "kinetic_energy": "N 100%", "motion": "stretches Zr–N"}, {"frequency_cm-1": 439, "symmetry": "Ag", "relative_intensity": null, "raman_active": true, "kinetic_energy": "N 100%", "motion": "stretches Zr–N"}, {"frequency_cm-1": 473, "symmetry": "Bg", "relative_intensity": null, "raman_active": true, "kinetic_energy": "N 99%", "motion": "stretches Zr–N"}, {"frequency_cm-1": 480, "symmetry": "Bu (⊥ b)", "relative_intensity": 1, "raman_active": false, "kinetic_energy": "N 100%", "motion": "stretches Sn–N and Zr–N"}, {"frequency_cm-1": 495, "symmetry": "Ag", "relative_intensity": null, "raman_active": true, "kinetic_energy": "N 100%", "motion": "stretches Sn–N"}, {"frequency_cm-1": 498, "symmetry": "Ag", "relative_intensity": null, "raman_active": true, "kinetic_energy": "N 99%"}, {"frequency_cm-1": 507, "symmetry": "Au (∥ b)", "relative_intensity": 0, "raman_active": false, "kinetic_energy": "N 100%"}, {"frequency_cm-1": 580, "symmetry": "Au (∥ b)", "relative_intensity": 0, "raman_active": false, "kinetic_energy": "N 100%", "motion": "stretches Zr–N"}, {"frequency_cm-1": 613, "symmetry": "Ag", "relative_intensity": null, "raman_active": true, "kinetic_energy": "N 100%", "motion": "stretches Zr–N"}]}, "ground_state": {"method": "r²SCAN", "program": "dft", "energy_above_hull_meV_per_atom": 48, "magnetic_order": "none"}, "notes_on_the_results": {"notes": ["The second strongest line, at 271 cm⁻¹, is 89% as strong as the strongest, so a small error could make them change places.", "The Born charges, as means over directions and each element's atoms, are 2.61 for Ca, 5.34 for Zr, 4.00 for Sn and −3.75 for N. A line's dipole needn't follow from the mean Born charges, since their principal values run from 2.14 to 3.40 for Ca, from 3.43 to 6.31 for Zr and from 2.38 to 4.82 for Sn."]}, "run_times": {"this_property": ["r²SCAN DFPT Γ-point phonons, permittivity and Born charges with their ground state (12 atoms, 100 k-points, further k-points of its own for the field's response): 64 s on 16 vCPUs (Intel Xeon)."]}}